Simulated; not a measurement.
{"formula": "C13H10F3NO2", "space_group": "P-1", "property": "electric field gradients and quadrupole couplings", "method": {"name": "r²SCAN+rVV10", "program": "dft", "known_error": "In our tests on 74 crystals, 83 quadrupole couplings of various elements lay typically 10% from the measured ones, and within 25% four times in five, though small ones can be far off."}, "notes": ["The gradients are for atoms at rest. Vzz is the tensor's principal value of largest size. A coupling is the size of eQVzz/h, for the isotope's tabulated quadrupole moment Q (Stone, IAEA, INDC(NDS)-0833, 2021). A site's number counts its element's sites in the structure's order.", "Our tests had no ²H, and no ¹⁴N in a molecule. Where water or a CH₃, NH₃ or NH₄ group turns, a measured coupling is an average, and can be far smaller."], "caution": "Some of these results are doubtful; see the notes after them.", "values": {"sites": {"C1": {"Vzz_1e21_V_per_m2": -4.03, "asymmetry": 0.02}, "C2": {"Vzz_1e21_V_per_m2": 2.43, "asymmetry": 0.94}, "C3": {"Vzz_1e21_V_per_m2": -3.83, "asymmetry": 0.39}, "C4": {"Vzz_1e21_V_per_m2": 0.95, "asymmetry": 0.64}, "C5": {"Vzz_1e21_V_per_m2": 1.68, "asymmetry": 0.8}, "C6": {"Vzz_1e21_V_per_m2": -3.7, "asymmetry": 0.28}, "C7": {"Vzz_1e21_V_per_m2": 0.97, "asymmetry": 0.31}, "C8": {"Vzz_1e21_V_per_m2": 2.92, "asymmetry": 0.21}, "C9": {"Vzz_1e21_V_per_m2": 2.55, "asymmetry": 0.31}, "C10": {"Vzz_1e21_V_per_m2": -0.74, "asymmetry": 0.76}, "C11": {"Vzz_1e21_V_per_m2": -0.43, "asymmetry": 0.31}, "C12": {"Vzz_1e21_V_per_m2": 2.79, "asymmetry": 0.94}, "C13": {"Vzz_1e21_V_per_m2": 1.85, "asymmetry": 0.46}, "H1": {"Vzz_1e21_V_per_m2": 2.63, "asymmetry": 0.05, "isotope": "2H", "quadrupole_coupling_size_MHz": 0.182, "highest_NQR_line_MHz": 0.139}, "H2": {"Vzz_1e21_V_per_m2": 2.69, "asymmetry": 0.02, "isotope": "2H", "quadrupole_coupling_size_MHz": 0.186, "highest_NQR_line_MHz": 0.14}, "H3": {"Vzz_1e21_V_per_m2": 2.9, "asymmetry": 0.1, "isotope": "2H", "quadrupole_coupling_size_MHz": 0.201, "highest_NQR_line_MHz": 0.156}, "H4": {"Vzz_1e21_V_per_m2": 2.79, "asymmetry": 0.01, "isotope": "2H", "quadrupole_coupling_size_MHz": 0.192, "highest_NQR_line_MHz": 0.145}, "H5": {"Vzz_1e21_V_per_m2": 2.78, "asymmetry": 0.08, "isotope": "2H", "quadrupole_coupling_size_MHz": 0.192, "highest_NQR_line_MHz": 0.148}, "H6": {"Vzz_1e21_V_per_m2": 2.73, "asymmetry": 0.06, "isotope": "2H", "quadrupole_coupling_size_MHz": 0.188, "highest_NQR_line_MHz": 0.144}, "H7": {"Vzz_1e21_V_per_m2": 2.88, "asymmetry": 0.09, "isotope": "2H", "quadrupole_coupling_size_MHz": 0.199, "highest_NQR_line_MHz": 0.154}, "H8": {"Vzz_1e21_V_per_m2": 2.82, "asymmetry": 0.04, "isotope": "2H", "quadrupole_coupling_size_MHz": 0.195, "highest_NQR_line_MHz": 0.148}, "H9": {"Vzz_1e21_V_per_m2": 2.72, "asymmetry": 0.01, "isotope": "2H", "quadrupole_coupling_size_MHz": 0.188, "highest_NQR_line_MHz": 0.142}, "H10": {"Vzz_1e21_V_per_m2": 3.25, "asymmetry": 0.2, "isotope": "2H", "quadrupole_coupling_size_MHz": 0.225, "highest_NQR_line_MHz": 0.18}, "O1": {"Vzz_1e21_V_per_m2": 15.2, "asymmetry": 0.17, "isotope": "17O", "quadrupole_coupling_size_MHz": 9.41, "highest_NQR_line_MHz": 2.81}, "O2": {"Vzz_1e21_V_per_m2": -13.3, "asymmetry": 0.29, "isotope": "17O", "quadrupole_coupling_size_MHz": 8.26, "highest_NQR_line_MHz": 2.44}, "N": {"Vzz_1e21_V_per_m2": -8.4, "asymmetry": 0.26, "Vzz_axis": "at 87° to the line to its nearest atom, an H", "isotope": "14N", "quadrupole_coupling_size_MHz": 4.15, "highest_NQR_line_MHz": 3.39}, "F1": {"Vzz_1e21_V_per_m2": 27.1, "asymmetry": 0.03}, "F2": {"Vzz_1e21_V_per_m2": 27.4, "asymmetry": 0.01}, "F3": {"Vzz_1e21_V_per_m2": 27.3, "asymmetry": 0.03}}}, "structure": {"cell": {"a": 4.568, "b": 10.524, "c": 11.766, "alpha": 112.09, "beta": 97.17, "gamma": 88.79}, "sites": [["C", "2i", 0.0493, 0.3868, 0.2068], ["C", "2i", -0.0197, 0.474, 0.6947], ["C", "2i", 0.1176, 0.7702, 0.3908], ["C", "2i", 0.1632, 0.6412, 0.2993], ["C", "2i", 0.16, 0.4607, 0.6068], ["C", "2i", 0.2088, 0.3285, 0.5167], ["C", "2i", 0.2357, 0.8902, 0.3927], ["C", "2i", 0.3487, 0.987, 0.8034], ["C", "2i", 0.3402, 0.6405, 0.2088], ["C", "2i", 0.3617, 0.2423, 0.8918], ["C", "2i", 0.4197, 0.1137, 0.9207], ["C", "2i", 0.4023, 0.8873, 0.2993], ["C", "2i", 0.4596, 0.7584, 0.207], ["H", "2i", 0.1091, 0.9759, 0.7755], ["H", "2i", 0.126, 0.2443, 0.8608], ["H", "2i", 0.1956, 0.9871, 0.464], ["H", "2i", 0.2845, 0.1109, 0.9901], ["H", "2i", 0.2807, 0.5464, 0.6036], ["H", "2i", 0.4207, 0.8943, 0.818], ["H", "2i", 0.3809, 0.5441, 0.1362], ["H", "2i", 0.414, 0.3351, 0.974], ["H", "2i", 0.3485, 0.8859, 0.0413], ["H", "2i", 0.5523, 0.9035, 0.6405], ["O", "2i", 0.0541, 0.2185, 0.519], ["O", "2i", 0.375, 0.3022, 0.4376], ["N", "2i", 0.4972, 0.9945, 0.7037], ["F", "2i", 0.0763, 0.6165, 0.9053], ["F", "2i", 0.0812, 0.7138, 0.7731], ["F", "2i", 0.3328, 0.3526, 0.1946]], "relaxed_in": "r²SCAN+rVV10", "starting_structure": "a measured one from the Crystallography Open Database"}, "ground_state": {"method": "r²SCAN+rVV10", "program": "dft", "energy_above_hull_meV_per_atom": 259, "magnetic_order": "none"}, "notes_on_the_results": {"notes": ["By Löwdin's projections, N's p orbital along the axis of Vzz holds 1.63 electrons, and the two across it 1.23 each on average. These counts move charge from anions to cations, so they compare only between sites with like neighbours, and to about 0.03 electron. In our tests such counts followed large changes of a gradient, but not always those of about 10%.", "Where the asymmetry is near 1, Vzz's sign and axis say little.", "The remaining notes are on the crystal's structure and ground state.", "The crystal's relaxation moved far from the starting structure.", "Its volume ends 8% smaller than in the measured structure from which it began. The calculation leaves out thermal and zero-point expansion.", "In our tests on crystals of molecules, so narrow a gap in r²SCAN+rVV10 was typically 25 to 40% narrower than HSE06's, which may itself be too narrow."]}, "run_times": {"this_property": ["r²SCAN+rVV10 single point with electric field gradients (58 atoms, 72 k-points): 22 s on 16 vCPUs (AMD EPYC).", "r²SCAN+rVV10 single point (58 atoms, 72 k-points): 26 s on 16 vCPUs (AMD EPYC).", "Together these used 13 vCPU-minutes."]}}